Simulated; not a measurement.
{"formula": "Mg3Nb6O11", "space_group": "P-3m1", "property": "quasiparticle band gap", "method": {"name": "G₀W₀ from r²SCAN, without phonons or spin–orbit coupling, but for the values that name the coupling", "program": "dft", "known_error": "In our tests on 47 oxides of early transition metals, G₀W₀ from r²SCAN was nearly always too wide: by 0.3 eV on average against ten band gaps, and by 1.2 against 37 edges of absorption. With Ti, V or Cr that is probably partly because our basis is incomplete."}, "notes": ["For the gap with spin–orbit coupling, each band edge is moved as the coupling moves it in r²SCAN.", "The DFT code gives the quasiparticle levels, and our own scripts extrapolate them in plane waves and k-points and interpolate them onto a denser mesh of k-points."], "structure": {"cell": {"a": 6.049, "c": 7.467}, "sites": [["Mg", "1a", 0, 0, 0], ["Mg", "2d", "1/3", "2/3", 0.0764], ["Nb", "6i", 0.1544, 0.8456, 0.653], ["O", "2d", "1/3", "2/3", 0.8124], ["O", "3f", 0.5, 0, 0.5], ["O", "6i", 0.1559, 0.8441, 0.1733]], "relaxed_in": "r²SCAN", "starting_structure": "a measured one from the Crystallography Open Database"}, "values": {"band_gap_eV": 1.21, "gap_type": "indirect", "valence_top_at": "Γ", "conduction_bottom_at": "L", "least_direct_gap_eV": 1.66, "least_direct_gap_at": "L", "numerical_error_eV": 0.06, "quasiparticle_weight_at_valence_top": 0.75, "quasiparticle_weight_at_conduction_bottom": 0.75, "gap_between_the_same_states_in_r²SCAN_eV": 0.5, "gap_between_the_same_states_with_bare_exchange_eV": 7.2, "band_gap_with_spin_orbit_eV": 1.18, "least_direct_gap_with_spin_orbit_eV": 1.66}, "ground_state": {"method": "r²SCAN", "program": "dft", "energy_above_hull_meV_per_atom": 0, "band_gap_eV": 0.5, "magnetic_order": "none"}, "notes_on_the_results": {"notes": ["On 72 k-points, with the screening and the empty bands cut off at 100 eV, G₀W₀'s gap is an unconverged 1.09 eV. Extrapolating the mesh, from 36 and 72 points, changes that by 0.00 eV. Extrapolating the basis, by runs with harder PAW files and cutoffs of up to 260 eV on a coarser mesh, and by a remainder that is fitted to higher cutoffs in small cells, changes it by +0.12 eV. The numerical error is about ±0.06 eV, mostly from the basis."]}, "run_times": {"this_property": ["G₀W₀@r²SCAN quasiparticle energies with their ground state, 4 runs (20 atoms): from 2.0 min (36 k-points, 624 bands, 100 eV screening cutoff) to 16 min (72 k-points, 624 bands, 100 eV screening cutoff) on 16 vCPUs (AMD EPYC), summing to 36 min.", "G₀W₀@r²SCAN quasiparticle energies with their ground state, 2 runs (20 atoms, 2×2×2 k-mesh): 59 s (624 bands, 100 eV screening cutoff) and 4.3 min (665 bands, 105 eV screening cutoff) on 4 vCPUs.", "r²SCAN single point with band energies, 2 runs (20 atoms, 5×5×5 k-mesh): 8 s (bands at 1 k-point) and 17 s (bands at 13 k-points) on 4 vCPUs.", "r²SCAN+SOC single point with band energies (20 atoms, 100 k-points, with a search for the band edges): 5.1 min on 16 vCPUs (Intel Xeon).", "Together these used 11 vCPU-hours."]}}